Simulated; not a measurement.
{"material": "RhPb₂ on AlN(000-1)", "family": "contacts to nitride semiconductors", "design": {"semiconductor": "AlN", "face": "(000-1)", "contact": "RhPb2"}, "name": "RhPb₂ on AlN(000-1)", "semiconductor": "AlN", "semiconductor_face": "(000-1)", "contact": "RhPb2", "contact_structure": "relaxed from COD 1524519", "contact_space_group": "I4/mcm", "spin": "none, so any magnetic order is left out", "terminating_element": null, "segregated_element": null, "method": "Periodic cells of alternating semiconductor and contact, each with two interfaces and its own orientation of the contact, which takes the strain. The learned potential PET-MAD chose each cell's endings and arrangement. Our DFT code then relaxed all but the semiconductor's middle in r²SCAN (PAW, 480 eV). A barrier joins r²SCAN's Fermi level to the bulk's HSE06 band edges through the electrostatic potential in that middle, with spin–orbit coupling in the valence edge. It is the named face's, and the interface energy is the mean of that face's and the opposite one's. The interface energy is against the bulk semiconductor and the strained contact, whose strain energy is the learned potential's, at the chemical potentials given, which are in the middle of any range that is left free, and against the pure element for any added atoms. That with no reservoir has each cell at the potentials that favour it least, of those that the two crystals allow. A relaxation has settled once its forces are under 0.12 eV/Å and the next step promises under 0.03 eV, or once they are under 0.35 eV/Å and two steps have gained under 0.03 eV.", "check_against_measurements": {"summary": "This method failed its comparison with measurements on such contacts. Against published electron barriers of 13 contacts on GaN and AlN, it was 1.16 eV off (root mean square), though studies of n-type and p-type layers differ by more than that among themselves. Within one study, the difference between two contacts was 1.00 eV off, which is worse than the 0.42 eV of predicting none. AlGaN₂, BN, most compounds and interface energies are unchecked. That comparison came before the search was made to favour stoichiometric faces, and a rerun of most of its cases was still worse than predicting none. The calculated gaps of GaN and AlN are 3.15 and 5.61 eV, against a measured 3.43 (Liu et al., MRS Proceedings) and 6.02 (Physical Review B 82, 075208, 2010). So these values are this method's, and aren't known to be a real contact's.", "properties": {}}, "notes": ["on this polar face the barrier is rough, as the potential's slope in the semiconductor's middle is followed in a straight line to the face", "every interface is clean and at 0 K; the search lets the outer 3 to 4 Å of each crystal mix, which for a reactive metal can take up most or all of the contact, as that may be only 11 Å thick", "the search is short and can miss the lowest arrangement, and the barriers have no image lowering or band bending", "the k-mesh is shifted to leave out the zone's centre, so states at a band's very edge aren't sampled; a negative barrier means that the Fermi level lies in the band, and its size is rough", "VASP supplied the band edges' small steps from the k-mesh to the true extrema, and the spin–orbit shift", "in choosing the cells, any more or less N than a stoichiometric face has was priced at whichever end of the semiconductor's range of chemical potentials favours it least", "the search could add or remove outer atoms, so the element that meets the contact needn't be the one that usually ends this face"], "electron_barrier_eV": 3.74, "hole_barrier_eV": 1.87, "hse06_band_gap_eV": 5.61, "interface_energy_J_per_m2": 2.04, "interface_energy_with_no_reservoir_J_per_m2": 2.08, "values_are": "means over the cells", "cells_without_a_result": 0, "barrier_standard_error_eV": 0.16, "barrier_standard_error_is": "from the 0.27 eV by which such a contact's cells usually scatter", "chemical_potentials_against_the_elements_eV": {"Al": -1.63, "N": -1.63, "Rh": -0.17, "Pb": -0.08}, "cells": [{"contact_face": "(101)", "contact_strains_percent": [1.5, -4.1], "area_angstrom2": 58.5, "formula": "Al63N63Pb24Rh14", "electron_barrier_eV": 3.86, "hole_barrier_eV": 1.75, "interface_energy_J_per_m2": 1.98, "rough_electron_barrier_at_the_opposite_face_eV": 2.36, "k_mesh": [6, 4, 1], "largest_force_eV_per_angstrom": 0.036, "relaxation_settled": true, "thickest_mixed_layer_angstrom": 0.0, "contact_atoms": 38, "contact_atoms_over_3.6_angstrom_from_the_semiconductors": 24, "structure_from_the_learned_potential": {"lattice_angstrom": [[4.659, 2.69, 0.0], [-7.765, 8.069, 0.0], [1.846, 1.379, 37.017]], "species": ["Pb", "Pb", "Rh", "Rh", "Pb", "Pb", "Rh", "Pb", "Pb", "Pb", "Pb", "Rh", "Rh", "Rh", "Al", "Al", "Al", "Al", "Al", "Al", "Al", "N", "N", "N", "N", "N", "N", "N", "Al", "Al", "Al", "Al", "Al", "Al", "Al", "N", "N", "N", "N", "N", "N", "N", "Al", "Al", "Al", "Al", "Al", "Al", "Al", "N", "N", "N", "N", "N", "N", "N", "Al", "Al", "Al", "Al", "Al", "Al", "Al", "N", "N", "N", "N", "N", "N", "N", "Al", "Al", "Al", "Al", "Al", "Al", "Al", "N", "N", "N", "N", "N", "N", "N", "Al", "Al", "Al", "Al", "Al", "Al", "Al", "N", "N", "N", "N", "N", "N", "N", "Al", "Al", "Al", "Al", "Al", "Al", "Al", "N", "N", "N", "N", "N", "N", "N", "Al", "Al", "Al", "Al", "Al", "Al", "Al", "N", "N", "N", "N", "N", "N", "N", "Al", "Al", "Al", "Al", "Al", "Al", "Al", "N", "N", "N", "N", "N", "N", "N", "Pb", "Pb", "Pb", "Rh", "Pb", "Rh", "Pb", "Pb", "Rh", "Rh", "Pb", "Pb", "Pb", "Pb", "Rh", "Rh", "Pb", "Pb", "Pb", "Pb", "Rh", "Rh", "Pb", "Pb"], "cartesian_positions_angstrom": [[0.605, 3.11, -15.784], [-0.926, 8.485, -15.713], [3.373, 3.762, -15.382], [-2.91, 6.599, -15.442], [-4.346, 9.05, -15.09], [-2.841, 3.734, -14.962], [-0.727, 2.966, -13.231], [0.653, 0.472, -13.15], [-1.056, 5.753, -13.118], [1.924, 3.775, -12.906], [-4.234, 6.426, -12.803], [-2.165, 8.273, -12.92], [-4.539, 9.538, -12.308], [-3.187, 3.773, -12.126], [-1.496, 2.714, -10.373], [-1.603, 8.093, -10.386], [1.624, 2.605, -10.25], [-4.666, 8.136, -10.204], [-3.192, 10.662, -10.22], [0.046, 5.401, -10.208], [-3.105, 5.391, -10.16], [0.058, 3.579, -9.754], [-4.688, 6.3, -9.713], [-1.533, 6.294, -9.707], [3.104, 3.626, -9.673], [-6.294, 8.908, -9.648], [-3.047, 3.586, -9.651], [-3.094, 8.925, -9.564], [0.012, 3.577, -7.78], [-4.681, 6.283, -7.758], [-1.543, 6.296, -7.757], [3.106, 3.6, -7.744], [1.527, 0.881, -7.718], [-3.082, 3.585, -7.721], [-3.104, 8.953, -7.683], [1.554, 2.688, -7.194], [0.007, 5.375, -7.213], [-3.105, 5.392, -7.212], [-1.534, 2.698, -7.179], [-4.676, 8.061, -7.167], [-1.54, 8.063, -7.155], [4.639, 2.687, -7.154], [-4.665, 8.065, -5.253], [-3.105, 5.385, -5.273], [-1.546, 8.065, -5.25], [-1.545, 2.692, -5.261], [0.002, 5.375, -5.275], [-0.007, 0.002, -5.248], [1.553, 2.692, -5.267], [1.55, 0.899, -4.689], [-4.655, 6.273, -4.685], [-3.107, 8.962, -4.69], [-3.106, 3.588, -4.706], [-1.55, 6.268, -4.695], [3.1, 3.59, -4.687], [0.003, 3.588, -4.692], [1.553, 0.897, -2.781], [-4.659, 6.276, -2.781], [-3.106, 8.966, -2.781], [-3.106, 3.586, -2.781], [-1.553, 6.276, -2.781], [3.106, 3.586, -2.781], [0.0, 3.586, -2.781], [-4.659, 8.069, -2.193], [-3.106, 5.38, -2.193], [-1.553, 8.069, -2.193], [-1.553, 2.69, -2.193], [0.0, 5.38, -2.193], [0.0, 0.0, -2.193], [1.553, 2.69, -2.193], [-4.659, 8.069, -0.294], [-3.106, 5.38, -0.294], [-1.553, 8.069, -0.294], [-1.553, 2.69, -0.294], [0.0, 5.38, -0.294], [0.0, 0.0, -0.294], [1.553, 2.69, -0.294], [1.553, 0.897, 0.294], [-4.659, 6.276, 0.294], [-3.106, 8.966, 0.294], [-3.106, 3.586, 0.294], [-1.553, 6.276, 0.294], [3.106, 3.586, 0.294], [0.0, 3.586, 0.294], [1.553, 0.897, 2.193], [-4.659, 6.276, 2.193], [-3.106, 8.966, 2.193], [-3.106, 3.586, 2.193], [-1.553, 6.276, 2.193], [3.106, 3.586, 2.193], [0.0, 3.586, 2.193], [-4.659, 8.069, 2.781], [-3.106, 5.38, 2.781], [-1.553, 8.069, 2.781], [-1.553, 2.69, 2.781], [0.0, 5.38, 2.781], [0.0, 0.0, 2.781], [1.553, 2.69, 2.781], [-4.658, 8.068, 4.689], [-3.104, 5.383, 4.681], [-1.554, 8.067, 4.692], [-1.554, 2.692, 4.685], [-0.0, 5.388, 4.683], [0.002, -0.005, 4.685], [1.558, 2.685, 4.674], [1.552, 0.894, 5.274], [-4.657, 6.272, 5.276], [-3.107, 8.962, 5.283], [-3.108, 3.596, 5.271], [-1.558, 6.274, 5.288], [3.106, 3.583, 5.26], [0.01, 3.59, 5.244], [0.026, 3.595, 7.131], [3.105, 3.582, 7.159], [-3.107, 3.609, 7.176], [-4.656, 6.266, 7.18], [1.546, 0.895, 7.181], [-3.112, 8.959, 7.195], [-1.561, 6.27, 7.203], [-1.531, 2.706, 7.68], [0.011, 5.374, 7.746], [-1.548, 8.068, 7.772], [-4.674, 8.053, 7.766], [4.648, 2.69, 7.758], [1.554, 2.692, 7.76], [-3.115, 5.385, 7.824], [-1.494, 2.718, 9.537], [0.041, 5.361, 9.644], [-1.537, 8.07, 9.674], [-4.701, 8.032, 9.669], [4.618, 2.71, 9.666], [1.57, 2.711, 9.688], [-3.106, 5.369, 9.787], [-3.143, 8.956, 10.159], [3.1, 3.653, 10.205], [-3.052, 3.545, 10.213], [-1.513, 6.273, 10.227], [1.532, 0.897, 10.213], [0.017, 3.589, 10.256], [-4.686, 6.271, 10.356], [-2.233, 2.371, 12.158], [-3.173, 8.51, 12.399], [-0.832, 6.248, 12.44], [0.171, 3.66, 12.464], [1.216, 0.931, 12.501], [-5.06, 6.412, 12.584], [-3.193, 5.342, 14.349], [3.191, 2.699, 14.55], [1.616, 5.094, 14.926], [-4.483, 7.936, 15.005], [-0.425, 3.307, 15.124], [-1.77, 8.714, 15.273], [-0.392, 6.272, 16.667], [1.147, 0.983, 16.679], [-3.891, 9.736, 17.175], [-2.361, 4.343, 17.015], [-3.762, 6.846, 17.476], [2.387, 4.17, 17.492], [-1.773, 8.981, 18.966], [-0.263, 3.607, 19.003], [-0.156, 0.789, 19.344], [-1.692, 6.08, 19.354], [-5.191, 9.537, 19.778], [-3.673, 4.168, 19.766]]}, "structure_relaxed_in_r2scan": {"lattice_angstrom": [[4.659, 2.69, 0.0], [-7.765, 8.069, 0.0], [1.869, 1.253, 36.985]], "species": ["Pb", "Pb", "Rh", "Rh", "Pb", "Pb", "Rh", "Pb", "Pb", "Pb", "Pb", "Rh", "Rh", "Rh", "Al", "Al", "Al", "Al", "Al", "Al", "Al", "N", "N", "N", "N", "N", "N", "N", "Al", "Al", "Al", "Al", "Al", "Al", "Al", "N", "N", "N", "N", "N", "N", "N", "Al", "Al", "Al", "Al", "Al", "Al", "Al", "N", "N", "N", "N", "N", "N", "N", "Al", "Al", "Al", "Al", "Al", "Al", "Al", "N", "N", "N", "N", "N", "N", "N", "Al", "Al", "Al", "Al", "Al", "Al", "Al", "N", "N", "N", "N", "N", "N", "N", "Al", "Al", "Al", "Al", "Al", "Al", "Al", "N", "N", "N", "N", "N", "N", "N", "Al", "Al", "Al", "Al", "Al", "Al", "Al", "N", "N", "N", "N", "N", "N", "N", "Al", "Al", "Al", "Al", "Al", "Al", "Al", "N", "N", "N", "N", "N", "N", "N", "Al", "Al", "Al", "Al", "Al", "Al", "Al", "N", "N", "N", "N", "N", "N", "N", "Pb", "Pb", "Pb", "Rh", "Pb", "Rh", "Pb", "Pb", "Rh", "Rh", "Pb", "Pb", "Pb", "Pb", "Rh", "Rh", "Pb", "Pb", "Pb", "Pb", "Rh", "Rh", "Pb", "Pb"], "cartesian_positions_angstrom": [[0.608, 3.12, -15.778], [-0.902, 8.494, -15.771], [3.397, 3.758, -15.339], [-2.86, 6.574, -15.462], [-4.34, 9.036, -15.144], [-2.865, 3.723, -14.998], [-0.753, 3.034, -13.155], [0.66, 0.465, -13.204], [-1.123, 5.776, -13.223], [1.935, 3.794, -12.92], [-4.285, 6.442, -12.85], [-2.195, 8.235, -12.818], [-4.571, 9.578, -12.342], [-3.324, 3.712, -12.154], [-1.5, 2.716, -10.379], [-1.608, 8.088, -10.357], [1.628, 2.611, -10.244], [-4.659, 8.145, -10.249], [-3.199, 10.663, -10.249], [0.046, 5.399, -10.23], [-3.109, 5.389, -10.218], [0.057, 3.581, -9.731], [-4.682, 6.301, -9.713], [-1.536, 6.28, -9.7], [3.106, 3.632, -9.658], [-6.292, 8.907, -9.65], [-3.044, 3.591, -9.644], [-3.103, 8.933, -9.552], [0.012, 3.58, -7.792], [-4.676, 6.284, -7.781], [-1.547, 6.288, -7.775], [3.108, 3.603, -7.754], [1.527, 0.875, -7.74], [-3.085, 3.589, -7.739], [-3.108, 8.955, -7.692], [1.555, 2.685, -7.19], [0.007, 5.376, -7.201], [-3.107, 5.392, -7.196], [-1.536, 2.702, -7.168], [-4.678, 8.06, -7.158], [-1.54, 8.061, -7.156], [4.639, 2.689, -7.143], [-4.667, 8.065, -5.258], [-3.107, 5.384, -5.277], [-1.545, 8.064, -5.259], [-1.546, 2.694, -5.265], [0.001, 5.377, -5.279], [-0.007, 0.002, -5.251], [1.552, 2.69, -5.274], [1.55, 0.9, -4.682], [-4.656, 6.274, -4.68], [-3.106, 8.962, -4.686], [-3.106, 3.589, -4.697], [-1.551, 6.27, -4.69], [3.099, 3.59, -4.683], [0.004, 3.589, -4.688], [1.553, 0.897, -2.781], [-4.659, 6.276, -2.781], [-3.106, 8.966, -2.781], [-3.106, 3.586, -2.781], [-1.553, 6.276, -2.781], [3.106, 3.586, -2.781], [0.0, 3.586, -2.781], [-4.659, 8.069, -2.193], [-3.106, 5.38, -2.193], [-1.553, 8.069, -2.193], [-1.553, 2.69, -2.193], [0.0, 5.38, -2.193], [0.0, 0.0, -2.193], [1.553, 2.69, -2.193], [-4.659, 8.069, -0.294], [-3.106, 5.38, -0.294], [-1.553, 8.069, -0.294], [-1.553, 2.69, -0.294], [0.0, 5.38, -0.294], [0.0, 0.0, -0.294], [1.553, 2.69, -0.294], [1.553, 0.897, 0.294], [-4.659, 6.276, 0.294], [-3.106, 8.966, 0.294], [-3.106, 3.586, 0.294], [-1.553, 6.276, 0.294], [3.106, 3.586, 0.294], [0.0, 3.586, 0.294], [1.553, 0.897, 2.193], [-4.659, 6.276, 2.193], [-3.106, 8.966, 2.193], [-3.106, 3.586, 2.193], [-1.553, 6.276, 2.193], [3.106, 3.586, 2.193], [0.0, 3.586, 2.193], [-4.659, 8.069, 2.781], [-3.106, 5.38, 2.781], [-1.553, 8.069, 2.781], [-1.553, 2.69, 2.781], [0.0, 5.38, 2.781], [0.0, 0.0, 2.781], [1.553, 2.69, 2.781], [-4.66, 8.069, 4.692], [-3.106, 5.384, 4.683], [-1.556, 8.069, 4.693], [-1.553, 2.694, 4.687], [-0.001, 5.389, 4.685], [0.0, -0.003, 4.687], [1.557, 2.687, 4.678], [1.551, 0.897, 5.269], [-4.658, 6.274, 5.272], [-3.108, 8.964, 5.277], [-3.108, 3.597, 5.264], [-1.558, 6.277, 5.28], [3.106, 3.586, 5.256], [0.01, 3.592, 5.241], [0.025, 3.598, 7.132], [3.104, 3.584, 7.157], [-3.106, 3.61, 7.171], [-4.657, 6.269, 7.181], [1.544, 0.897, 7.179], [-3.114, 8.963, 7.192], [-1.563, 6.273, 7.198], [-1.532, 2.707, 7.672], [0.009, 5.379, 7.731], [-1.552, 8.072, 7.763], [-4.675, 8.058, 7.755], [4.646, 2.692, 7.755], [1.555, 2.694, 7.749], [-3.115, 5.386, 7.81], [-1.495, 2.727, 9.535], [0.038, 5.364, 9.633], [-1.54, 8.073, 9.67], [-4.706, 8.038, 9.661], [4.617, 2.715, 9.668], [1.562, 2.714, 9.681], [-3.105, 5.366, 9.775], [-3.148, 8.959, 10.154], [3.092, 3.659, 10.195], [-3.056, 3.542, 10.204], [-1.513, 6.275, 10.21], [1.528, 0.906, 10.202], [0.016, 3.596, 10.229], [-4.681, 6.274, 10.32], [-2.278, 2.309, 12.139], [-3.195, 8.448, 12.382], [-0.852, 6.237, 12.434], [0.093, 3.642, 12.454], [1.207, 0.922, 12.51], [-5.058, 6.38, 12.531], [-3.216, 5.303, 14.325], [3.234, 2.648, 14.59], [1.613, 5.07, 14.875], [-4.506, 7.923, 15.021], [-0.416, 3.262, 15.098], [-1.777, 8.682, 15.215], [-0.378, 6.221, 16.616], [1.148, 0.916, 16.645], [-3.876, 9.665, 17.218], [-2.322, 4.261, 16.982], [-3.746, 6.79, 17.436], [2.377, 4.108, 17.455], [-1.734, 8.903, 18.911], [-0.283, 3.547, 18.949], [-0.142, 0.773, 19.276], [-1.712, 6.04, 19.248], [-5.17, 9.475, 19.762], [-3.657, 4.061, 19.7]]}}, {"contact_face": "(112)", "contact_strains_percent": [-2.0, -3.8], "area_angstrom2": 50.1, "formula": "Al54N54Pb18Rh11", "electron_barrier_eV": 3.78, "hole_barrier_eV": 1.82, "interface_energy_J_per_m2": 2.07, "rough_electron_barrier_at_the_opposite_face_eV": 2.8, "k_mesh": [6, 4, 1], "largest_force_eV_per_angstrom": 0.103, "relaxation_settled": true, "thickest_mixed_layer_angstrom": 0.0, "contact_atoms": 29, "contact_atoms_over_3.6_angstrom_from_the_semiconductors": 17, "structure_from_the_learned_potential": {"lattice_angstrom": [[4.659, 2.69, 0.0], [-4.659, 8.069, 0.0], [-0.921, -0.931, 35.468]], "species": ["Pb", "Pb", "Pb", "Pb", "Rh", "Rh", "Rh", "Rh", "Al", "Al", "Al", "Al", "Al", "Al", "N", "N", "N", "N", "N", "N", "Al", "Al", "Al", "Al", "Al", "Al", "N", "N", "N", "N", "N", "N", "Al", "Al", "Al", "Al", "Al", "Al", "N", "N", "N", "N", "N", "N", "Al", "Al", "Al", "Al", "Al", "Al", "N", "N", "N", "N", "N", "N", "Al", "Al", "Al", "Al", "Al", "Al", "N", "N", "N", "N", "N", "N", "Al", "Al", "Al", "Al", "Al", "Al", "N", "N", "N", "N", "N", "N", "Al", "Al", "Al", "Al", "Al", "Al", "N", "N", "N", "N", "N", "N", "Al", "Al", "Al", "Al", "Al", "Al", "N", "N", "N", "N", "N", "N", "Al", "Al", "Al", "Al", "Al", "Al", "N", "N", "N", "N", "N", "N", "Pb", "Rh", "Pb", "Pb", "Pb", "Rh", "Rh", "Pb", "Pb", "Pb", "Pb", "Pb", "Rh", "Pb", "Rh", "Pb", "Pb", "Pb", "Rh", "Pb", "Rh"], "cartesian_positions_angstrom": [[0.744, 4.018, -14.497], [-0.508, 8.675, -13.534], [2.071, 6.885, -12.911], [3.851, 3.731, -12.887], [-0.524, 6.09, -12.863], [1.886, 1.846, -12.843], [-2.965, 7.215, -12.416], [-0.129, 3.512, -11.989], [-1.639, 8.019, -10.316], [-4.568, 8.013, -10.272], [-0.021, 5.449, -10.322], [-3.109, 5.486, -10.276], [1.603, 2.633, -10.316], [-1.535, 2.701, -10.108], [1.552, 6.328, -9.724], [3.149, 3.56, -9.72], [-0.072, 8.925, -9.701], [0.06, 3.619, -9.676], [-1.55, 6.274, -9.607], [-3.106, 8.964, -9.605], [-0.025, 8.952, -7.752], [1.54, 6.297, -7.766], [3.117, 3.565, -7.764], [0.027, 3.603, -7.748], [-1.554, 6.279, -7.716], [-3.104, 8.962, -7.713], [-1.548, 2.692, -7.236], [-0.004, 10.745, -7.177], [1.54, 8.073, -7.178], [1.561, 2.696, -7.174], [0.011, 5.383, -7.174], [-1.556, 8.066, -7.146], [1.549, 8.069, -5.263], [-1.552, 8.069, -5.248], [3.107, 5.38, -5.284], [0.005, 5.38, -5.261], [-0.002, -0.004, -5.262], [1.556, 2.693, -5.261], [0.001, 8.966, -4.68], [1.549, 0.898, -4.687], [1.559, 6.274, -4.694], [-1.553, 6.271, -4.687], [3.107, 3.592, -4.694], [-0.003, 3.584, -4.696], [0.0, 8.966, -2.781], [1.553, 0.897, -2.781], [1.553, 6.276, -2.781], [-1.553, 6.276, -2.781], [3.106, 3.586, -2.781], [0.0, 3.586, -2.781], [1.553, 8.069, -2.193], [-1.553, 8.069, -2.193], [3.106, 5.38, -2.193], [0.0, 5.38, -2.193], [0.0, 0.0, -2.193], [1.553, 2.69, -2.193], [1.553, 8.069, -0.294], [-1.553, 8.069, -0.294], [3.106, 5.38, -0.294], [0.0, 5.38, -0.294], [0.0, 0.0, -0.294], [1.553, 2.69, -0.294], [0.0, 8.966, 0.294], [1.553, 0.897, 0.294], [1.553, 6.276, 0.294], [-1.553, 6.276, 0.294], [3.106, 3.586, 0.294], [0.0, 3.586, 0.294], [0.0, 8.966, 2.193], [1.553, 0.897, 2.193], [1.553, 6.276, 2.193], [-1.553, 6.276, 2.193], [3.106, 3.586, 2.193], [0.0, 3.586, 2.193], [1.553, 8.069, 2.781], [-1.553, 8.069, 2.781], [3.106, 5.38, 2.781], [0.0, 5.38, 2.781], [0.0, 0.0, 2.781], [1.553, 2.69, 2.781], [1.555, 8.066, 4.685], [-1.548, 8.066, 4.678], [3.106, 5.382, 4.685], [-0.001, 5.38, 4.687], [0.001, -0.001, 4.685], [1.553, 2.694, 4.679], [0.002, 8.96, 5.269], [1.562, 0.899, 5.255], [1.551, 6.274, 5.281], [-1.555, 6.275, 5.281], [3.104, 3.589, 5.266], [-0.001, 3.588, 5.277], [-3.086, 8.975, 7.147], [3.104, 3.589, 7.166], [0.0, 8.957, 7.171], [-0.003, 3.587, 7.183], [1.547, 6.272, 7.189], [-1.558, 6.277, 7.188], [-4.639, 8.076, 7.693], [1.554, 2.689, 7.757], [3.103, 5.375, 7.765], [1.548, 8.066, 7.777], [-1.553, 8.07, 7.777], [-0.009, 5.379, 7.784], [-4.604, 8.088, 9.558], [-1.532, 2.666, 9.671], [1.561, 2.691, 9.674], [1.524, 8.083, 9.685], [-0.025, 5.365, 9.696], [-1.538, 8.091, 9.703], [3.144, 3.552, 10.192], [1.552, 6.271, 10.225], [-0.003, 3.579, 10.242], [-0.004, 9.022, 10.232], [1.56, 0.908, 10.259], [-1.569, 6.273, 10.268], [3.762, 2.342, 12.161], [1.472, 0.933, 12.458], [1.616, 5.848, 12.478], [-2.239, 6.511, 12.491], [0.069, 3.223, 12.617], [-2.124, 4.702, 14.675], [0.042, 0.516, 14.959], [-1.977, 9.328, 14.946], [-0.203, 6.767, 14.932], [2.492, 4.649, 15.602], [-3.422, 6.581, 16.439], [-0.708, 4.53, 17.278], [3.456, 2.478, 17.46], [0.714, 1.845, 17.447], [1.237, 6.538, 17.363], [-1.209, 7.845, 18.326], [2.29, 4.498, 19.149], [-4.377, 7.772, 20.014], [-0.077, 5.806, 19.95], [-2.804, 5.149, 19.945], [2.191, 1.787, 19.998]]}, "structure_relaxed_in_r2scan": {"lattice_angstrom": [[4.659, 2.69, 0.0], [-4.659, 8.069, 0.0], [-0.973, -0.878, 35.473]], "species": ["Pb", "Pb", "Pb", "Pb", "Rh", "Rh", "Rh", "Rh", "Al", "Al", "Al", "Al", "Al", "Al", "N", "N", "N", "N", "N", "N", "Al", "Al", "Al", "Al", "Al", "Al", "N", "N", "N", "N", "N", "N", "Al", "Al", "Al", "Al", "Al", "Al", "N", "N", "N", "N", "N", "N", "Al", "Al", "Al", "Al", "Al", "Al", "N", "N", "N", "N", "N", "N", "Al", "Al", "Al", "Al", "Al", "Al", "N", "N", "N", "N", "N", "N", "Al", "Al", "Al", "Al", "Al", "Al", "N", "N", "N", "N", "N", "N", "Al", "Al", "Al", "Al", "Al", "Al", "N", "N", "N", "N", "N", "N", "Al", "Al", "Al", "Al", "Al", "Al", "N", "N", "N", "N", "N", "N", "Al", "Al", "Al", "Al", "Al", "Al", "N", "N", "N", "N", "N", "N", "Pb", "Rh", "Pb", "Pb", "Pb", "Rh", "Rh", "Pb", "Pb", "Pb", "Pb", "Pb", "Rh", "Pb", "Rh", "Pb", "Pb", "Pb", "Rh", "Pb", "Rh"], "cartesian_positions_angstrom": [[0.832, 3.993, -14.533], [-0.43, 8.714, -13.547], [2.064, 6.824, -12.971], [3.82, 3.735, -12.92], [-0.573, 6.154, -12.854], [1.919, 1.783, -12.829], [-2.94, 7.241, -12.388], [-0.162, 3.492, -12.047], [-1.636, 8.022, -10.302], [-4.564, 8.011, -10.272], [-0.027, 5.46, -10.362], [-3.109, 5.493, -10.283], [1.607, 2.63, -10.349], [-1.539, 2.703, -10.153], [1.551, 6.325, -9.721], [3.147, 3.566, -9.716], [-0.069, 8.926, -9.671], [0.061, 3.624, -9.696], [-1.549, 6.27, -9.59], [-3.108, 8.973, -9.587], [-0.025, 8.951, -7.759], [1.54, 6.294, -7.79], [3.115, 3.57, -7.786], [0.026, 3.604, -7.78], [-1.554, 6.276, -7.723], [-3.106, 8.966, -7.72], [-1.546, 2.696, -7.226], [-0.008, 10.748, -7.168], [1.539, 8.069, -7.168], [1.559, 2.702, -7.168], [0.012, 5.381, -7.168], [-1.559, 8.066, -7.135], [1.548, 8.067, -5.267], [-1.553, 8.069, -5.251], [3.108, 5.382, -5.294], [0.005, 5.378, -5.268], [-0.005, -0.003, -5.267], [1.554, 2.696, -5.268], [0.001, 8.967, -4.674], [1.548, 0.9, -4.682], [1.558, 6.273, -4.687], [-1.552, 6.271, -4.682], [3.106, 3.593, -4.687], [-0.004, 3.585, -4.688], [0.0, 8.966, -2.781], [1.553, 0.897, -2.781], [1.553, 6.276, -2.781], [-1.553, 6.276, -2.781], [3.106, 3.586, -2.781], [0.0, 3.586, -2.781], [1.553, 8.069, -2.193], [-1.553, 8.069, -2.193], [3.106, 5.38, -2.193], [0.0, 5.38, -2.193], [0.0, 0.0, -2.193], [1.553, 2.69, -2.193], [1.553, 8.069, -0.294], [-1.553, 8.069, -0.294], [3.106, 5.38, -0.294], [0.0, 5.38, -0.294], [0.0, 0.0, -0.294], [1.553, 2.69, -0.294], [0.0, 8.966, 0.294], [1.553, 0.897, 0.294], [1.553, 6.276, 0.294], [-1.553, 6.276, 0.294], [3.106, 3.586, 0.294], [0.0, 3.586, 0.294], [0.0, 8.966, 2.193], [1.553, 0.897, 2.193], [1.553, 6.276, 2.193], [-1.553, 6.276, 2.193], [3.106, 3.586, 2.193], [0.0, 3.586, 2.193], [1.553, 8.069, 2.781], [-1.553, 8.069, 2.781], [3.106, 5.38, 2.781], [0.0, 5.38, 2.781], [0.0, 0.0, 2.781], [1.553, 2.69, 2.781], [1.552, 8.067, 4.688], [-1.551, 8.066, 4.682], [3.103, 5.381, 4.688], [-0.003, 5.38, 4.69], [0.0, -0.001, 4.69], [1.551, 2.694, 4.683], [-0.001, 8.96, 5.264], [1.56, 0.901, 5.252], [1.549, 6.275, 5.276], [-1.556, 6.275, 5.276], [3.103, 3.588, 5.262], [-0.004, 3.588, 5.272], [-3.089, 8.975, 7.15], [3.1, 3.588, 7.167], [-0.003, 8.956, 7.17], [-0.006, 3.586, 7.184], [1.544, 6.272, 7.188], [-1.56, 6.278, 7.189], [-4.643, 8.076, 7.685], [1.549, 2.689, 7.75], [3.1, 5.376, 7.758], [1.546, 8.064, 7.765], [-1.556, 8.071, 7.767], [-0.012, 5.378, 7.776], [-4.608, 8.085, 9.555], [-1.538, 2.664, 9.669], [1.554, 2.69, 9.674], [1.517, 8.085, 9.677], [-0.036, 5.364, 9.695], [-1.542, 8.095, 9.703], [3.138, 3.549, 10.176], [1.544, 6.269, 10.213], [-0.01, 3.578, 10.234], [-0.006, 9.023, 10.22], [1.553, 0.908, 10.231], [-1.579, 6.278, 10.25], [3.772, 2.393, 12.171], [1.511, 0.963, 12.444], [1.604, 5.853, 12.469], [-2.271, 6.512, 12.481], [0.061, 3.229, 12.621], [-2.129, 4.673, 14.602], [0.048, 0.463, 14.951], [-1.998, 9.351, 14.924], [-0.218, 6.818, 14.898], [2.579, 4.691, 15.624], [-3.404, 6.564, 16.443], [-0.683, 4.562, 17.24], [3.45, 2.42, 17.394], [0.742, 1.802, 17.466], [1.255, 6.547, 17.276], [-1.133, 7.853, 18.373], [2.37, 4.502, 19.094], [-4.346, 7.787, 20.015], [0.015, 5.723, 19.858], [-2.752, 5.143, 19.905], [2.227, 1.827, 19.961]]}}, {"contact_face": "(310)", "contact_strains_percent": [5.6, 1.2], "area_angstrom2": 66.8, "formula": "Al72N72Pb26Rh12", "electron_barrier_eV": 3.57, "hole_barrier_eV": 2.03, "interface_energy_J_per_m2": 2.07, "rough_electron_barrier_at_the_opposite_face_eV": 2.03, "k_mesh": [4, 4, 1], "largest_force_eV_per_angstrom": 0.102, "relaxation_settled": true, "thickest_mixed_layer_angstrom": 0.0, "contact_atoms": 38, "contact_atoms_over_3.6_angstrom_from_the_semiconductors": 23, "structure_from_the_learned_potential": {"lattice_angstrom": [[-3.106, 5.38, 0.0], [-7.765, -8.069, 0.0], [0.389, 0.185, 36.48]], "species": ["Pb", "Pb", "Rh", "Rh", "Pb", "Pb", "Pb", "Pb", "Pb", "Pb", "Pb", "Rh", "Rh", "Al", "Al", "Al", "Al", "Al", "Al", "Al", "Al", "N", "N", "N", "N", "N", "N", "N", "N", "Al", "Al", "Al", "Al", "Al", "Al", "Al", "Al", "N", "N", "N", "N", "N", "N", "N", "N", "Al", "Al", "Al", "Al", "Al", "Al", "Al", "Al", "N", "N", "N", "N", "N", "N", "N", "N", "Al", "Al", "Al", "Al", "Al", "Al", "Al", "Al", "N", "N", "N", "N", "N", "N", "N", "N", "Al", "Al", "Al", "Al", "Al", "Al", "Al", "Al", "N", "N", "N", "N", "N", "N", "N", "N", "Al", "Al", "Al", "Al", "Al", "Al", "Al", "Al", "N", "N", "N", "N", "N", "N", "N", "N", "Al", "Al", "Al", "Al", "Al", "Al", "Al", "Al", "N", "N", "N", "N", "N", "N", "N", "N", "Al", "Al", "Al", "Al", "Al", "Al", "Al", "Al", "N", "N", "N", "N", "N", "N", "N", "N", "Al", "Al", "Al", "Al", "Al", "Al", "Al", "Al", "N", "N", "N", "N", "N", "N", "N", "N", "Rh", "Pb", "Pb", "Rh", "Pb", "Pb", "Pb", "Pb", "Pb", "Rh", "Rh", "Pb", "Pb", "Pb", "Pb", "Rh", "Rh", "Pb", "Pb", "Pb", "Pb", "Rh", "Rh", "Pb", "Pb"], "cartesian_positions_angstrom": [[-4.0, -0.48, -16.164], [-6.875, -2.152, -15.669], [-8.26, -4.711, -15.377], [-9.806, -2.061, -15.368], [-3.706, -3.902, -15.504], [-3.433, 3.458, -14.957], [-0.841, 1.363, -13.536], [-5.898, -5.2, -13.517], [-4.185, -0.461, -13.043], [-8.926, -3.337, -12.949], [-6.031, 2.049, -12.658], [-3.08, 2.139, -12.367], [-1.378, -0.911, -12.346], [-3.0, 0.049, -10.303], [-6.237, -5.396, -10.302], [-0.094, -0.061, -10.258], [-1.654, 2.654, -10.254], [-7.814, -2.718, -10.236], [-6.159, 0.035, -10.205], [-4.537, 2.76, -10.228], [-4.6, -2.683, -10.18], [-6.222, -1.807, -9.795], [-9.364, -1.805, -9.758], [-7.795, -4.515, -9.756], [-4.672, -4.506, -9.729], [-4.616, 0.908, -9.662], [-3.073, -1.774, -9.649], [-1.521, 0.924, -9.564], [-3.055, 3.622, -9.497], [-9.346, -1.799, -7.774], [-7.783, -4.502, -7.772], [-6.217, -1.797, -7.771], [-4.666, -4.493, -7.76], [-4.636, 0.904, -7.738], [-3.086, -1.78, -7.73], [-1.547, 0.903, -7.681], [-3.094, 3.595, -7.64], [-7.773, -2.694, -7.247], [-6.218, -5.384, -7.223], [-4.666, -2.694, -7.227], [-6.213, -0.008, -7.225], [-3.105, -0.0, -7.147], [-4.663, 2.684, -7.145], [-7.754, -8.053, -7.13], [-9.298, -5.376, -7.13], [-7.766, -2.691, -5.285], [-6.211, -0.003, -5.278], [-4.664, 2.685, -5.242], [-6.212, -5.381, -5.278], [-4.661, -2.691, -5.278], [-3.108, -0.002, -5.243], [-9.308, -5.378, -5.234], [0.006, 0.008, -5.234], [-9.306, -1.788, -4.695], [-4.659, -4.485, -4.714], [-3.116, -1.799, -4.69], [-7.754, -4.476, -4.695], [-6.214, -1.796, -4.714], [-4.667, 0.889, -4.688], [-3.106, 3.586, -4.685], [-1.554, 0.896, -4.677], [-9.318, -1.793, -2.781], [-4.659, -4.483, -2.781], [-3.106, -1.793, -2.781], [-7.765, -4.483, -2.781], [-6.212, -1.793, -2.781], [-4.659, 0.897, -2.781], [-3.106, 3.586, -2.781], [-1.553, 0.897, -2.781], [-7.765, -2.69, -2.193], [-6.212, 0.0, -2.193], [-4.659, 2.69, -2.193], [-6.212, -5.38, -2.193], [-4.659, -2.69, -2.193], [-3.106, 0.0, -2.193], [-9.318, -5.38, -2.193], [0.0, 0.0, -2.193], [-7.765, -2.69, -0.294], [-6.212, 0.0, -0.294], [-4.659, 2.69, -0.294], [-6.212, -5.38, -0.294], [-4.659, -2.69, -0.294], [-3.106, 0.0, -0.294], [-9.318, -5.38, -0.294], [0.0, 0.0, -0.294], [-9.318, -1.793, 0.294], [-4.659, -4.483, 0.294], [-3.106, -1.793, 0.294], [-7.765, -4.483, 0.294], [-6.212, -1.793, 0.294], [-4.659, 0.897, 0.294], [-3.106, 3.586, 0.294], [-1.553, 0.897, 0.294], [-9.318, -1.793, 2.193], [-4.659, -4.483, 2.193], [-3.106, -1.793, 2.193], [-7.765, -4.483, 2.193], [-6.212, -1.793, 2.193], [-4.659, 0.897, 2.193], [-3.106, 3.586, 2.193], [-1.553, 0.897, 2.193], [-7.765, -2.69, 2.781], [-6.212, 0.0, 2.781], [-4.659, 2.69, 2.781], [-6.212, -5.38, 2.781], [-4.659, -2.69, 2.781], [-3.106, 0.0, 2.781], [-9.318, -5.38, 2.781], [0.0, 0.0, 2.781], [-7.763, -2.689, 4.685], [-6.213, -0.001, 4.681], [-4.66, 2.688, 4.681], [-6.211, -5.379, 4.687], [-4.66, -2.691, 4.681], [-3.106, -0.0, 4.684], [-9.313, -5.378, 4.68], [0.004, 0.003, 4.68], [-9.314, -1.793, 5.28], [-4.658, -4.483, 5.278], [-3.11, -1.797, 5.268], [-7.762, -4.481, 5.281], [-6.211, -1.794, 5.278], [-4.664, 0.894, 5.268], [-3.104, 3.587, 5.259], [-1.55, 0.898, 5.264], [-3.101, 3.589, 7.154], [-4.665, 0.894, 7.168], [-1.546, 0.9, 7.162], [-3.111, -1.798, 7.167], [-6.213, -1.794, 7.179], [-4.66, -4.484, 7.181], [-9.314, -1.793, 7.188], [-7.762, -4.48, 7.188], [-4.653, 2.692, 7.731], [-3.104, 0.0, 7.722], [0.001, -0.005, 7.756], [-9.321, -5.377, 7.756], [-6.218, -0.006, 7.781], [-4.666, -2.693, 7.78], [-7.757, -2.685, 7.786], [-6.208, -5.378, 7.778], [-3.094, 0.004, 9.606], [-4.641, 2.697, 9.619], [-1.571, 2.684, 9.665], [-0.012, -0.016, 9.665], [-6.217, -0.008, 9.689], [-4.668, -2.694, 9.688], [-7.75, -2.684, 9.697], [-6.206, -5.378, 9.681], [-4.653, 0.899, 10.165], [-1.556, 0.892, 10.191], [-3.1, -1.794, 10.164], [-3.11, 3.582, 10.25], [-9.316, -1.795, 10.219], [-7.764, -4.483, 10.22], [-6.208, -1.793, 10.324], [-4.663, -4.488, 10.289], [-1.553, 0.887, 12.332], [-4.315, 1.082, 12.417], [-2.776, -1.595, 12.416], [-3.099, 3.59, 12.455], [-8.103, -4.712, 12.487], [-9.677, -1.977, 12.487], [-6.025, -1.686, 12.754], [-4.506, -4.395, 12.672], [-1.619, 0.853, 14.947], [-6.491, -3.766, 14.597], [-8.056, -1.055, 14.599], [-4.243, 2.926, 15.272], [-9.263, -3.557, 15.308], [-6.926, -5.794, 16.518], [-6.996, 1.342, 16.185], [-2.048, 2.415, 17.147], [-0.484, -0.296, 17.149], [-6.636, -2.04, 16.949], [-3.692, -0.341, 16.915], [-4.475, 2.792, 18.614], [-8.965, -3.386, 18.72], [-4.362, -2.52, 18.688], [-5.913, 0.17, 18.685], [-0.975, 1.228, 19.488], [-5.688, -5.085, 19.247]]}, "structure_relaxed_in_r2scan": {"lattice_angstrom": [[-3.106, 5.38, 0.0], [-7.765, -8.069, 0.0], [0.46, 0.288, 36.267]], "species": ["Pb", "Pb", "Rh", "Rh", "Pb", "Pb", "Pb", "Pb", "Pb", "Pb", "Pb", "Rh", "Rh", "Al", "Al", "Al", "Al", "Al", "Al", "Al", "Al", "N", "N", "N", "N", "N", "N", "N", "N", "Al", "Al", "Al", "Al", "Al", "Al", "Al", "Al", "N", "N", "N", "N", "N", "N", "N", "N", "Al", "Al", "Al", "Al", "Al", "Al", "Al", "Al", "N", "N", "N", "N", "N", "N", "N", "N", "Al", "Al", "Al", "Al", "Al", "Al", "Al", "Al", "N", "N", "N", "N", "N", "N", "N", "N", "Al", "Al", "Al", "Al", "Al", "Al", "Al", "Al", "N", "N", "N", "N", "N", "N", "N", "N", "Al", "Al", "Al", "Al", "Al", "Al", "Al", "Al", "N", "N", "N", "N", "N", "N", "N", "N", "Al", "Al", "Al", "Al", "Al", "Al", "Al", "Al", "N", "N", "N", "N", "N", "N", "N", "N", "Al", "Al", "Al", "Al", "Al", "Al", "Al", "Al", "N", "N", "N", "N", "N", "N", "N", "N", "Al", "Al", "Al", "Al", "Al", "Al", "Al", "Al", "N", "N", "N", "N", "N", "N", "N", "N", "Rh", "Pb", "Pb", "Rh", "Pb", "Pb", "Pb", "Pb", "Pb", "Rh", "Rh", "Pb", "Pb", "Pb", "Pb", "Rh", "Rh", "Pb", "Pb", "Pb", "Pb", "Rh", "Rh", "Pb", "Pb"], "cartesian_positions_angstrom": [[-3.828, -0.508, -16.109], [-6.805, -2.198, -15.582], [-8.197, -4.752, -15.279], [-9.71, -1.996, -15.257], [-3.589, -3.962, -15.36], [-3.33, 3.446, -14.843], [-0.717, 1.357, -13.364], [-5.831, -5.138, -13.382], [-4.302, -0.72, -12.99], [-8.848, -3.337, -12.923], [-5.91, 1.932, -12.61], [-3.05, 1.992, -12.348], [-1.386, -0.967, -12.342], [-3.019, 0.048, -10.33], [-6.234, -5.391, -10.324], [-0.086, -0.065, -10.281], [-1.652, 2.653, -10.282], [-7.821, -2.722, -10.236], [-6.162, 0.043, -10.245], [-4.536, 2.761, -10.236], [-4.599, -2.665, -10.25], [-6.23, -1.801, -9.782], [-9.36, -1.797, -9.738], [-7.79, -4.516, -9.735], [-4.673, -4.489, -9.728], [-4.624, 0.91, -9.651], [-3.078, -1.771, -9.649], [-1.523, 0.916, -9.578], [-3.051, 3.62, -9.505], [-9.345, -1.795, -7.789], [-7.781, -4.504, -7.788], [-6.217, -1.795, -7.796], [-4.666, -4.486, -7.784], [-4.638, 0.904, -7.751], [-3.09, -1.779, -7.751], [-1.548, 0.901, -7.706], [-3.093, 3.596, -7.659], [-7.772, -2.693, -7.234], [-6.214, -5.38, -7.208], [-4.667, -2.689, -7.213], [-6.216, -0.005, -7.214], [-3.104, 0.001, -7.144], [-4.663, 2.688, -7.144], [-7.755, -8.053, -7.127], [-9.3, -5.378, -7.127], [-7.766, -2.69, -5.293], [-6.214, -0.002, -5.285], [-4.665, 2.686, -5.25], [-6.212, -5.379, -5.284], [-4.663, -2.69, -5.284], [-3.108, -0.001, -5.251], [-9.308, -5.379, -5.241], [0.005, 0.009, -5.241], [-9.307, -1.788, -4.689], [-4.659, -4.483, -4.704], [-3.116, -1.797, -4.685], [-7.755, -4.476, -4.69], [-6.216, -1.795, -4.706], [-4.668, 0.891, -4.685], [-3.107, 3.586, -4.68], [-1.555, 0.896, -4.672], [-9.318, -1.793, -2.781], [-4.659, -4.483, -2.781], [-3.106, -1.793, -2.781], [-7.765, -4.483, -2.781], [-6.212, -1.793, -2.781], [-4.659, 0.897, -2.781], [-3.106, 3.586, -2.781], [-1.553, 0.897, -2.781], [-7.765, -2.69, -2.193], [-6.212, 0.0, -2.193], [-4.659, 2.69, -2.193], [-6.212, -5.38, -2.193], [-4.659, -2.69, -2.193], [-3.106, 0.0, -2.193], [-9.318, -5.38, -2.193], [0.0, 0.0, -2.193], [-7.765, -2.69, -0.294], [-6.212, 0.0, -0.294], [-4.659, 2.69, -0.294], [-6.212, -5.38, -0.294], [-4.659, -2.69, -0.294], [-3.106, 0.0, -0.294], [-9.318, -5.38, -0.294], [0.0, 0.0, -0.294], [-9.318, -1.793, 0.294], [-4.659, -4.483, 0.294], [-3.106, -1.793, 0.294], [-7.765, -4.483, 0.294], [-6.212, -1.793, 0.294], [-4.659, 0.897, 0.294], [-3.106, 3.586, 0.294], [-1.553, 0.897, 0.294], [-9.318, -1.793, 2.193], [-4.659, -4.483, 2.193], [-3.106, -1.793, 2.193], [-7.765, -4.483, 2.193], [-6.212, -1.793, 2.193], [-4.659, 0.897, 2.193], [-3.106, 3.586, 2.193], [-1.553, 0.897, 2.193], [-7.765, -2.69, 2.781], [-6.212, 0.0, 2.781], [-4.659, 2.69, 2.781], [-6.212, -5.38, 2.781], [-4.659, -2.69, 2.781], [-3.106, 0.0, 2.781], [-9.318, -5.38, 2.781], [0.0, 0.0, 2.781], [-7.77, -2.692, 4.688], [-6.22, -0.003, 4.684], [-4.666, 2.687, 4.685], [-6.217, -5.382, 4.689], [-4.667, -2.694, 4.684], [-3.113, -0.003, 4.687], [-9.319, -5.38, 4.684], [-0.002, 0.0, 4.684], [-9.32, -1.794, 5.277], [-4.666, -4.486, 5.274], [-3.118, -1.8, 5.261], [-7.768, -4.483, 5.276], [-6.219, -1.796, 5.273], [-4.671, 0.892, 5.262], [-3.11, 3.585, 5.254], [-1.556, 0.896, 5.256], [-3.112, 3.586, 7.152], [-4.676, 0.89, 7.166], [-1.558, 0.896, 7.158], [-3.122, -1.801, 7.166], [-6.226, -1.8, 7.178], [-4.674, -4.49, 7.18], [-9.325, -1.797, 7.189], [-7.774, -4.484, 7.188], [-4.665, 2.689, 7.716], [-3.114, -0.003, 7.708], [-0.01, -0.006, 7.744], [-9.331, -5.381, 7.743], [-6.231, -0.01, 7.768], [-4.678, -2.698, 7.769], [-7.77, -2.691, 7.782], [-6.221, -5.382, 7.776], [-3.111, -0.0, 9.601], [-4.66, 2.694, 9.613], [-1.594, 2.676, 9.656], [-0.036, -0.02, 9.657], [-6.233, -0.011, 9.682], [-4.682, -2.697, 9.683], [-7.776, -2.692, 9.7], [-6.228, -5.384, 9.689], [-4.668, 0.895, 10.137], [-1.579, 0.886, 10.18], [-3.116, -1.795, 10.143], [-3.13, 3.578, 10.222], [-9.343, -1.802, 10.213], [-7.791, -4.493, 10.216], [-6.227, -1.799, 10.302], [-4.679, -4.492, 10.279], [-1.6, 0.864, 12.339], [-4.372, 1.054, 12.406], [-2.833, -1.619, 12.415], [-3.17, 3.562, 12.421], [-8.206, -4.745, 12.474], [-9.762, -2.018, 12.476], [-6.025, -1.684, 12.7], [-4.489, -4.387, 12.65], [-1.515, 0.859, 14.959], [-6.543, -3.79, 14.411], [-8.101, -1.075, 14.446], [-4.014, 2.992, 15.183], [-9.129, -3.463, 15.389], [-6.756, -5.688, 16.46], [-6.761, 1.358, 16.206], [-1.797, 2.486, 17.124], [-0.317, -0.185, 17.172], [-6.498, -2.033, 16.922], [-3.67, -0.448, 16.728], [-4.338, 2.78, 18.38], [-8.82, -3.266, 18.692], [-4.128, -2.48, 18.654], [-5.734, 0.189, 18.689], [-0.795, 1.332, 19.44], [-5.52, -4.962, 19.143]]}}], "notes_on_the_results": {"notes": ["the search could add or remove atoms at the chemical potentials given, as if from a reservoir, and the interface energy includes what that gained; had the two crystals been their only source, with pure elements left over, the same cells would give 2.08 J/m², or less if those elements reacted in turn"]}, "run_times": ["structure search with the learned potential PET-MAD, 3 runs (137 to 182 atoms): 814 to 1,089 s each on 16 vCPUs (AMD EPYC).", "r²SCAN relaxation in our DFT code, 3 runs (137 to 182 atoms): 242 to 370 s each on 16 vCPUs (AMD EPYC, Intel Xeon).", "r²SCAN single point in our DFT code (164 atoms): 821 s on 16 vCPUs (AMD EPYC).", "r²SCAN single point in our DFT code, 2 runs (137 to 182 atoms): 139 to 162 s each on 16 vCPUs (AMD EPYC)."]}